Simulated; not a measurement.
{"series": "Fluorite oxides with 2 Gd on cation sites and 1 anion vacancy, in a cell of 32 formula units, as a (001) film at -3% strain", "what_changes": "the host", "about": "These values are gathered from the members' own records, and the series may have further members that aren't given here. A pair of members is compared in the methods that have both. The methods disagree on it if two put it in opposite orders, each by more than any stated margin, and it's otherwise too close to tell if one is within that margin. Signs are counted likewise. A percentage is null where the mean size is within the margin. Agreement between methods doesn't show that they're right.", "quantities": [{"quantity": "the monoclinic (P2₁/c) phase's energy over that of the polar phase in the film's named orientation, in meV per formula unit"}, {"quantity": "the tetragonal (P4₂/nmc) phase's energy over that of the polar phase in the film's named orientation, in meV per formula unit"}, {"quantity": "the best-oriented polar phase's energy over that of the polar phase in the film's named orientation, in meV per formula unit"}, {"quantity": "the polar phase's gap, in eV", "methods_and_checks": ["DFT, from structures that the learned potential PET-MAD proposed. Each semilocal functional has its own relaxations, and any other method is a single point on those of r²SCAN+rVV10. A film is a bulk cell, strained from its own composition's stress-free polar phase. The gap counts a defect's level. The nearest checks against measurements follow. The HSE06 gap, against a film of Hf0.5Zr0.5O2: 6% too high on 1 value (mark 10%). This met our marks."], "members": [{"member": "Hf0.5Zr0.5O2", "r²SCAN+rVV10": 3.79, "r²SCAN": 3.86, "PBEsol": 3.36, "LDA": 3.32, "HSE06": 4.89}, {"member": "HfO2", "r²SCAN+rVV10": 3.78, "r²SCAN": 3.85, "PBEsol": 3.34, "LDA": 3.3, "HSE06": 4.88}, {"member": "ZrO2", "note": "The polar phase isn't kept in LDA.", "r²SCAN+rVV10": 4.06, "r²SCAN": 4.08, "PBEsol": 3.57, "HSE06": 5.16}], "agreement": {"margin": 0.03, "all methods": {"on_each_member's_sign": {"agree": 3, "disagree": 0}, "on_each_pair's_order": {"agree": 2, "disagree": 0, "too_close_to_tell": 1}}, "r²SCAN against r²SCAN+rVV10": {"on_each_member's_sign": {"agree": 3, "disagree": 0}, "on_each_pair's_order": {"agree": 2, "disagree": 0, "too_close_to_tell": 1}, "mean_difference": 0.0533, "mean_absolute_difference_as_percent_of_the_mean_size": 1.4, "mean_absolute_difference_in_changes_between_members_as_percent_of_their_mean_size": 17.9}, "PBEsol against r²SCAN+rVV10": {"on_each_member's_sign": {"agree": 3, "disagree": 0}, "on_each_pair's_order": {"agree": 2, "disagree": 0, "too_close_to_tell": 1}, "mean_difference": -0.453, "mean_absolute_difference_as_percent_of_the_mean_size": 11.7, "mean_absolute_difference_in_changes_between_members_as_percent_of_their_mean_size": 21.4}, "HSE06 against r²SCAN+rVV10": {"on_each_member's_sign": {"agree": 3, "disagree": 0}, "on_each_pair's_order": {"agree": 2, "disagree": 0, "too_close_to_tell": 1}, "mean_difference": 1.1, "mean_absolute_difference_as_percent_of_the_mean_size": 28.4, "mean_absolute_difference_in_changes_between_members_as_percent_of_their_mean_size": 0.0}, "LDA against r²SCAN+rVV10": {"on_each_member's_sign": {"agree": 2, "disagree": 0}, "on_each_pair's_order": {"agree": 0, "disagree": 0, "too_close_to_tell": 1}, "mean_difference": -0.475, "mean_absolute_difference_as_percent_of_the_mean_size": 12.5, "mean_absolute_difference_in_changes_between_members_as_percent_of_their_mean_size": null}}}, {"quantity": "the barrier to uniform reversal by the tetragonal structure, in meV per formula unit"}, {"quantity": "the barrier to uniform reversal across the cation planes, in meV per formula unit"}, {"quantity": "the barrier on the lowest free path found, in meV per formula unit"}, {"quantity": "the polarisation that reverses by the tetragonal structure, in μC/cm²", "methods_and_checks": ["DFT, from structures that the learned potential PET-MAD proposed. Each semilocal functional has its own relaxations, and any other method is a single point on those of r²SCAN+rVV10. A film is a bulk cell, strained from its own composition's stress-free polar phase. The nearest checks against measurements follow, for r²SCAN+rVV10. The polarisation by the tetragonal route, against spontaneous ones inferred from Y-doped HfO2 films: 12% off on 3 values (mark 20%). This met our marks. That polarisation, against √3 times the remanent one of (111) HfO2 films with Ce, Y or Zr: 2.1 times as large on 5 values (mark 20%); the changes are 46% off; 2 of 2 go the right way. This missed our marks. A remanent value counts only the part of a film that is polar and switches."], "members": [{"member": "Hf0.5Zr0.5O2", "r²SCAN+rVV10": 56.9, "r²SCAN": 55.6, "PBEsol": 56.9, "LDA": 57.4}, {"member": "HfO2", "r²SCAN+rVV10": 57.2, "r²SCAN": 55.9, "PBEsol": 57.3, "LDA": 58.4}, {"member": "ZrO2", "note": "The polar phase isn't kept in LDA.", "r²SCAN+rVV10": 54.5, "r²SCAN": 53.8, "PBEsol": 54.8}], "agreement": {"margin": 0.3, "all methods": {"on_each_member's_sign": {"agree": 3, "disagree": 0}, "on_each_pair's_order": {"agree": 2, "disagree": 0, "too_close_to_tell": 1}}, "r²SCAN against r²SCAN+rVV10": {"on_each_member's_sign": {"agree": 3, "disagree": 0}, "on_each_pair's_order": {"agree": 2, "disagree": 0, "too_close_to_tell": 1}, "mean_difference": -1.1, "mean_absolute_difference_as_percent_of_the_mean_size": 2.0, "mean_absolute_difference_in_changes_between_members_as_percent_of_their_mean_size": 22.2}, "PBEsol against r²SCAN+rVV10": {"on_each_member's_sign": {"agree": 3, "disagree": 0}, "on_each_pair's_order": {"agree": 2, "disagree": 0, "too_close_to_tell": 1}, "mean_difference": 0.133, "mean_absolute_difference_as_percent_of_the_mean_size": 0.2, "mean_absolute_difference_in_changes_between_members_as_percent_of_their_mean_size": 11.1}, "LDA against r²SCAN+rVV10": {"on_each_member's_sign": {"agree": 2, "disagree": 0}, "on_each_pair's_order": {"agree": 0, "disagree": 0, "too_close_to_tell": 1}, "mean_difference": 0.85, "mean_absolute_difference_as_percent_of_the_mean_size": 1.5, "mean_absolute_difference_in_changes_between_members_as_percent_of_their_mean_size": 233.3}}}, {"quantity": "the polarisation that reverses across the cation planes, in μC/cm²", "methods_and_checks": ["DFT, from structures that the learned potential PET-MAD proposed. Each semilocal functional has its own relaxations, and any other method is a single point on those of r²SCAN+rVV10. A film is a bulk cell, strained from its own composition's stress-free polar phase. The nearest checks against measurements follow, for r²SCAN+rVV10. The polarisation by the tetragonal route, against spontaneous ones inferred from Y-doped HfO2 films: 12% off on 3 values (mark 20%). This met our marks. That polarisation, against √3 times the remanent one of (111) HfO2 films with Ce, Y or Zr: 2.1 times as large on 5 values (mark 20%); the changes are 46% off; 2 of 2 go the right way. This missed our marks. A remanent value counts only the part of a film that is polar and switches."], "members": [{"member": "Hf0.5Zr0.5O2", "r²SCAN+rVV10": 64.6, "r²SCAN": 65.5, "PBEsol": 65.3, "LDA": 66.5}, {"member": "HfO2", "r²SCAN+rVV10": 65.8, "r²SCAN": 66.6, "PBEsol": 66.1, "LDA": 67.1}, {"member": "ZrO2", "note": "The polar phase isn't kept in LDA.", "r²SCAN+rVV10": 69.2, "r²SCAN": 68.9, "PBEsol": 69.6}], "agreement": {"margin": 0.3, "all methods": {"on_each_member's_sign": {"agree": 3, "disagree": 0}, "on_each_pair's_order": {"agree": 3, "disagree": 0}}, "r²SCAN against r²SCAN+rVV10": {"on_each_member's_sign": {"agree": 3, "disagree": 0}, "on_each_pair's_order": {"agree": 3, "disagree": 0}, "mean_difference": 0.467, "mean_absolute_difference_as_percent_of_the_mean_size": 1.0, "mean_absolute_difference_in_changes_between_members_as_percent_of_their_mean_size": 26.1}, "PBEsol against r²SCAN+rVV10": {"on_each_member's_sign": {"agree": 3, "disagree": 0}, "on_each_pair's_order": {"agree": 3, "disagree": 0}, "mean_difference": 0.467, "mean_absolute_difference_as_percent_of_the_mean_size": 0.7, "mean_absolute_difference_in_changes_between_members_as_percent_of_their_mean_size": 8.7}, "LDA against r²SCAN+rVV10": {"on_each_member's_sign": {"agree": 2, "disagree": 0}, "on_each_pair's_order": {"agree": 1, "disagree": 0}, "mean_difference": 1.6, "mean_absolute_difference_as_percent_of_the_mean_size": 2.5, "mean_absolute_difference_in_changes_between_members_as_percent_of_their_mean_size": 50.0}}}]}